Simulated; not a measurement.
{"formula": "C13H10BF2N3", "space_group": "Cc", "property": "electric field gradients and quadrupole couplings", "method": {"name": "r²SCAN+rVV10", "program": "dft", "known_error": "In our tests on 74 crystals, 83 quadrupole couplings of various elements lay typically 10% from the measured ones, and within 25% four times in five, though small ones can be far off."}, "notes": ["The gradients are for atoms at rest. Vzz is the tensor's principal value of largest size. A coupling is the size of eQVzz/h, for the isotope's tabulated quadrupole moment Q (Stone, IAEA, INDC(NDS)-0833, 2021). A site's number counts its element's sites in the structure's order.", "Our tests had no ²H, and no ¹⁴N in a molecule. Where water or a CH₃, NH₃ or NH₄ group turns, a measured coupling is an average, and can be far smaller."], "caution": "Some of these results are doubtful; see the notes after them.", "structure": {"cell": {"a": 16.135, "b": 9.997, "c": 7.255, "beta": 110.16}, "sites": [["C", "4a", 0, 0.0269, 0], ["C", "4a", 0.0358, 0.0976, 0.5804], ["C", "4a", 0.121, 0.0742, 0.7089], ["C", "4a", 0.1353, 0.0634, 0.2075], ["C", "4a", 0.2168, 0.3781, 0.6262], ["C", "4a", 0.2771, 0.2765, 0.6367], ["C", "4a", 0.3333, 0.2422, 0.1468], ["C", "4a", 0.3521, 0.4626, 0.7754], ["C", "4a", 0.3547, 0.1076, 0.1422], ["C", "4a", 0.3615, 0.3285, 0.7312], ["C", "4a", 0.401, 0.3016, 0.3039], ["C", "4a", 0.4173, 0.4374, 0.3616], ["C", "4a", 0.4347, 0.087, 0.2946], ["H", "4a", 0.0023, 0.1926, 0.5505], ["H", "4a", 0.1457, 0.3788, 0.5673], ["H", "4a", 0.1664, 0.1473, 0.7976], ["H", "4a", 0.1926, 0.1218, 0.2876], ["H", "4a", 0.2337, 0.4238, 0.2215], ["H", "4a", 0.2607, 0.1754, 0.5861], ["H", "4a", 0.2777, 0.293, 0.0433], ["H", "4a", 0.3187, 0.0336, 0.0366], ["H", "4a", 0.4233, 0.2776, 0.7559], ["H", "4a", 0.4742, -0.0026, 0.335], ["B", "4a", 0.0498, 0.2755, 0.0608], ["N", "4a", 0.0633, 0.1238, 0.0831], ["N", "4a", 0.2626, 0.4891, 0.7073], ["N", "4a", 0.4624, 0.203, 0.3912], ["F", "4a", 0.0463, 0.3312, 0.2358], ["F", "4a", 0.1198, 0.3361, 0.0195]], "relaxed_in": "r²SCAN+rVV10", "starting_structure": "a measured one from the Crystallography Open Database"}, "values": {"sites": {"C1": {"Vzz_1e21_V_per_m2": -1.69, "asymmetry": 0.67}, "C2": {"Vzz_1e21_V_per_m2": 2.4, "asymmetry": 0.35}, "C3": {"Vzz_1e21_V_per_m2": 1.86, "asymmetry": 0.26}, "C4": {"Vzz_1e21_V_per_m2": -2.48, "asymmetry": 0.65}, "C5": {"Vzz_1e21_V_per_m2": -2.66, "asymmetry": 0.25}, "C6": {"Vzz_1e21_V_per_m2": 1.6, "asymmetry": 0.16}, "C7": {"Vzz_1e21_V_per_m2": 2.4, "asymmetry": 0.31}, "C8": {"Vzz_1e21_V_per_m2": -1.79, "asymmetry": 0.99}, "C9": {"Vzz_1e21_V_per_m2": 1.71, "asymmetry": 0.12}, "C10": {"Vzz_1e21_V_per_m2": 2.18, "asymmetry": 0.36}, "C11": {"Vzz_1e21_V_per_m2": -1.66, "asymmetry": 0.69}, "C12": {"Vzz_1e21_V_per_m2": 3.6, "asymmetry": 0.07}, "C13": {"Vzz_1e21_V_per_m2": -2.7, "asymmetry": 0.63}, "H1": {"Vzz_1e21_V_per_m2": 3.0, "asymmetry": 0.05, "isotope": "2H", "quadrupole_coupling_size_MHz": 0.207, "highest_NQR_line_MHz": 0.158}, "H2": {"Vzz_1e21_V_per_m2": 2.94, "asymmetry": 0.08, "isotope": "2H", "quadrupole_coupling_size_MHz": 0.203, "highest_NQR_line_MHz": 0.157}, "H3": {"Vzz_1e21_V_per_m2": 3.0, "asymmetry": 0.06, "isotope": "2H", "quadrupole_coupling_size_MHz": 0.208, "highest_NQR_line_MHz": 0.159}, "H4": {"Vzz_1e21_V_per_m2": 2.94, "asymmetry": 0.09, "isotope": "2H", "quadrupole_coupling_size_MHz": 0.203, "highest_NQR_line_MHz": 0.157}, "H5": {"Vzz_1e21_V_per_m2": 3.55, "asymmetry": 0.13, "isotope": "2H", "quadrupole_coupling_size_MHz": 0.245, "highest_NQR_line_MHz": 0.192}, "H6": {"Vzz_1e21_V_per_m2": 3.06, "asymmetry": 0.06, "isotope": "2H", "quadrupole_coupling_size_MHz": 0.211, "highest_NQR_line_MHz": 0.161}, "H7": {"Vzz_1e21_V_per_m2": 2.95, "asymmetry": 0.07, "isotope": "2H", "quadrupole_coupling_size_MHz": 0.204, "highest_NQR_line_MHz": 0.156}, "H8": {"Vzz_1e21_V_per_m2": 3.03, "asymmetry": 0.06, "isotope": "2H", "quadrupole_coupling_size_MHz": 0.21, "highest_NQR_line_MHz": 0.161}, "H9": {"Vzz_1e21_V_per_m2": 2.92, "asymmetry": 0.05, "isotope": "2H", "quadrupole_coupling_size_MHz": 0.202, "highest_NQR_line_MHz": 0.154}, "H10": {"Vzz_1e21_V_per_m2": 2.87, "asymmetry": 0.08, "isotope": "2H", "quadrupole_coupling_size_MHz": 0.199, "highest_NQR_line_MHz": 0.153}, "B": {"Vzz_1e21_V_per_m2": 0.41, "asymmetry": 0.9, "Vzz_axis": "at 31° to its shortest bond (to F)", "isotope": "11B", "quadrupole_coupling_size_MHz": 0.398, "highest_NQR_line_MHz": 0.224}, "N1": {"Vzz_1e21_V_per_m2": 3.92, "asymmetry": 0.47, "isotope": "14N", "quadrupole_coupling_size_MHz": 1.94, "highest_NQR_line_MHz": 1.68}, "N2": {"Vzz_1e21_V_per_m2": -4.93, "asymmetry": 0.26, "isotope": "14N", "quadrupole_coupling_size_MHz": 2.44, "highest_NQR_line_MHz": 1.99}, "N3": {"Vzz_1e21_V_per_m2": 3.91, "asymmetry": 0.42, "isotope": "14N", "quadrupole_coupling_size_MHz": 1.93, "highest_NQR_line_MHz": 1.65}, "F1": {"Vzz_1e21_V_per_m2": 14.9, "asymmetry": 0.02}, "F2": {"Vzz_1e21_V_per_m2": 14.7, "asymmetry": 0.07}}}, "ground_state": {"method": "r²SCAN+rVV10", "program": "dft", "energy_above_hull_meV_per_atom": 216, "magnetic_order": "none"}, "notes_on_the_results": {"notes": ["By Löwdin's projections, B's p orbital along the axis of Vzz holds 0.50 electrons, and the two across it 0.60 each on average. These counts move charge from anions to cations, so they compare only between sites with like neighbours, and to about 0.03 electron. In our tests an imbalance of under 0.2 electron followed the gradient poorly.", "Where the asymmetry is near 1, Vzz's sign and axis say little.", "The remaining notes are on the crystal's structure and ground state.", "In our tests on crystals of molecules, so narrow a gap in r²SCAN+rVV10 was typically 25 to 40% narrower than HSE06's, which may itself be too narrow."]}, "run_times": {"this_property": ["r²SCAN+rVV10 single point with electric field gradients (58 atoms, 75 k-points): 14 s on 16 vCPUs (AMD EPYC).", "r²SCAN+rVV10 single point (58 atoms, 75 k-points): 39 s on 16 vCPUs (AMD EPYC).", "Together these used 14 vCPU-minutes."]}}